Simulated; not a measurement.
{"step": "Ge• + HCl → Ge–Cl + H", "site": "a dangling bond on Ge, backed by three Ge", "place": "0.6 Å into the Ge from interface 1, the upper (001) face of Ge under HfO₂", "stack": "HfO₂ on Ge(001)", "series": ["a molecule that passivates one dangling bond and frees an H atom (at H94, a dangling bond on Ge, backed by three Ge) in a stack of HfO₂ on Ge(001), by the molecule", "the step X• + HCl → X–Cl + H (X is the site's own atom), at the dangling bonds in a stack of HfO₂ on Ge(001)"], "model": "The clean cell has 215 atoms and is 11.4 × 11.4 Å in the plane. It repeats 15 Å of Ge and 13 Å of amorphous HfO₂, with no vacuum. The cell is a periodic stack of 15 Å of Ge(001), at its own r²SCAN lattice in the plane, and 13 Å of amorphous HfO₂, of about 10.0 g/cm³. The channel's two faces have 24 Ge–O and 4 Ge–H bonds, and 2 Ge–Ge between their own atoms. The film has just enough oxygen to close every shell. The learned potentials NEP89 and PET-MAD melted the film and cooled it over about 160 ps, with restraints that kept the faces' chosen bonds, the layers and a small dipole, and kept it from crystallising. It was chosen from several such quenches for a clean gap and a weak field in the channel, in r²SCAN. r²SCAN made and undid 12 defects in it, to let it settle, and relaxed its atoms and its period. A real interface has many local structures, and this is only one model.", "method": "Plane-wave PAW DFT in our DFT code, with waves that fade out about a cutoff of 510 eV and end at 561, the one k-point (¼, ¼, ¼) and 0.01 eV of Gaussian smearing. A model of springs sketched routes for this step, with its possible partners and the sides from which they meet. PET-MAD and another learned potential followed those, and proposed 3 routes. The meta-GGA r²SCAN took a single point at each one's top, and relaxed the ends of each, with all atoms free in a fixed lattice. It ran a climbing-image nudged elastic band of five inner images on 2 of them, and the one with about the lowest top is given, with a preference for the named bonds and for low ends. The screened hybrid HSE06 then relaxed that route's ends and band again. The values in the double range-separated hybrid HISS and the long-range corrected hybrid LC-ωPBE are single points on HSE06's structures. The values in r²SCAN+rVV10 and the GGA RPBE are single points on r²SCAN's structures. The periodic images of each stage's fitted dipole are removed by this study's own model of layered dielectrics. Every functional's start, top and end were solved with a search for lower electronic states. This is one step at one site of one model, and another mechanism can be lower. The energies have no vibrations, tunnelling or temperature.", "known_errors": "Against 10 measured activation energies of H₂'s reaction with dangling bonds and of the H's loss, with zero-point terms, HSE06 was 0.35 eV off on average (16% of their size). That missed our marks, but beat predicting no change between like cases. The others' mean misses were: HISS 0.36 eV (17%), r²SCAN 0.39 eV (18%). At the Si and Ge of a channel, its barriers counted from H₂ in the gas were on average 0.33 eV too low (21%), and its energies to free an H atom 0.48 eV too high (18%). Some of the measured barriers count from H₂ dissolved in the oxide, which could move that first error by 0.1 eV (6%) either way. Those are all in Si, SiGe, SiC or SiO₂, and no other material's, passivant's or step's energy was checked. In 162 cases drawn at random, a wider search from another seed found a top over 0.1 eV lower in r²SCAN for 11, by up to 1.05 eV (65% of its barrier). In 124 cases, VASP's r²SCAN barrier on the same structures differed by 0.01 eV on average (0.9%). A site alone was relaxed once from the clean stack's structure, with no search for lower forms. ", "notes": ["In HSE06 and r²SCAN the H that is given off ends bonded to Ge81 and Hf122, and not as a free atom.", "In HSE06 and r²SCAN the program warned that an end may lie above its minimum, which would make the barrier from it too low.", "In HSE06 the path passes a well of at least 0.50 eV, so it is more than one step, and only one of its tops was climbed.", "In HSE06 the path dips at least 0.34 eV under its start on that side of the top, so the barrier from that dip is higher.", "In r²SCAN the path passes a well of at least 0.53 eV, so it is more than one step, and only one of its tops was climbed.", "In r²SCAN the path dips at least 0.42 eV under its start on that side of the top, so the barrier from that dip is higher."], "conventions": "The reaction energy is the end's less the start's. Each is this route's own local minimum, with the reactants or the products side by side, and their lowest form can lie well under it. Atoms keep their numbers in the clean stack, but for added ones and the site's own H, which follow those, and z runs across the layers. Each near atom is given in one periodic image, so a bond may cross the cell's edge. An IAO charge is an atom's charge in our DFT code's intrinsic atomic orbitals.", "bonds_in_HSE06": {"broken": ["Ge75–Ge81", "O93–Hf137", "Hf122–Cl216", "O150–Hf197", "O180–Hf214", "Cl216–H217"], "formed": ["Ge81–H217", "Ge83–Cl216", "Hf122–H217"]}, "barrier_eV": {"HSE06": 0.58, "HISS": 0.64, "r²SCAN": 0.52, "r²SCAN+rVV10": 0.54, "RPBE": 0.6}, "reverse_barrier_eV": {"HSE06": 0.45, "HISS": 0.51, "r²SCAN": 0.45, "r²SCAN+rVV10": 0.45, "RPBE": 0.42}, "reaction_energy_eV": {"HSE06": 0.13, "HISS": 0.13, "r²SCAN": 0.08, "r²SCAN+rVV10": 0.09, "RPBE": 0.18}, "agreement_of_the_functionals": {"spread_of_the_barrier": "0.20 eV, or 34% of HSE06's barrier", "all_give_the_reaction_energy_one_sign": true}, "paths": {"HSE06": {"distance_along_it_angstrom": [0.0, 1.31, 2.78, 3.83, 5.11, 6.67, 7.91], "uncorrected_energy_eV": [0.0, 0.15, -0.34, 0.05, 0.25, 0.58, 0.13], "lengths_angstrom": {"Ge75–Ge81": [2.43, 2.43, 2.45, 2.46, 2.48, 2.64, 3.38], "Ge81–H217": [2.39, 2.14, 1.79, 1.84, 1.57, 1.55, 1.57], "Ge83–Cl216": [3.11, 3.19, 3.17, 2.52, 2.22, 2.18, 2.16], "O93–Hf137": [2.42, 3.38, 3.44, 3.5, 3.57, 3.51, 3.42], "Hf122–Cl216": [2.69, 2.66, 2.54, 3.08, 3.76, 4.0, 4.11], "Hf122–H217": [3.25, 3.42, 4.45, 4.67, 4.38, 3.09, 2.3], "O150–Hf197": [2.49, 2.96, 3.02, 3.13, 3.16, 3.22, 3.19], "O180–Hf214": [2.47, 2.83, 2.84, 2.9, 2.9, 2.9, 2.88], "Cl216–H217": [1.31, 1.39, 2.67, 3.16, 3.05, 2.69, 2.8]}}, "r²SCAN": {"distance_along_it_angstrom": [0.0, 1.25, 2.75, 3.86, 5.01, 6.51, 7.86], "uncorrected_energy_eV": [0.0, 0.11, -0.42, -0.02, 0.22, 0.52, 0.08], "lengths_angstrom": {"Ge75–Ge81": [2.43, 2.43, 2.45, 2.46, 2.48, 2.61, 3.34], "Ge81–H217": [2.38, 2.15, 1.79, 1.79, 1.58, 1.55, 1.57], "Ge83–Cl216": [3.11, 3.17, 3.15, 2.51, 2.23, 2.19, 2.17], "O93–Hf137": [2.42, 3.37, 3.43, 3.53, 3.58, 3.52, 3.41], "Hf122–Cl216": [2.68, 2.64, 2.53, 3.08, 3.71, 3.94, 4.08], "Hf122–H217": [3.25, 3.38, 4.4, 4.64, 4.39, 3.15, 2.27], "O150–Hf197": [2.49, 2.95, 3.02, 3.16, 3.18, 3.24, 3.21], "O180–Hf214": [2.48, 2.81, 2.82, 2.89, 2.89, 2.89, 2.86], "Cl216–H217": [1.32, 1.39, 2.68, 3.14, 3.05, 2.65, 2.82]}}}, "hydrogen's_vibrations_in_r²SCAN": {"moving_atoms_with_all_others_held": ["H217"], "harmonic_modes_per_cm": {"start": [510, 536, 2293], "top": [630, 748, 1974], "end": [700, 820, 1900]}, "note": "The top's unstable mode needs atoms that are held here, so it isn't among these, and the top's zero-point term keeps a mode too many.", "zero_point_energy_to_add_eV": {"barrier": {"H": 0.001, "D": 0.001}, "reverse_barrier": {"H": -0.004, "D": -0.003}, "reaction_energy": {"H": 0.005, "D": 0.004}}}, "rates": {"about": "Estimates as (kT/h) exp(−barrier/kT), with any zero-point term above, and with no entropy or tunnelling. They are for atoms that already lie as at that end, so the supply of a reactant isn't in them. A barrier under 0.15 eV has none, nor has a path with no top between its ends, or an end that is held or that lies over a dip. The isotope ratio is from the harmonic partition functions of the modes above. An error of 0.1 eV is a factor of 18 at 125 °C, and of 6 at 400 °C.", "reverse at 125 °C": {"log10_per_second": {"HSE06": 7.3, "HISS": 6.5, "r²SCAN": 7.3, "r²SCAN+rVV10": 7.3, "RPBE": 7.7}, "spread_in_decades": 2.5, "rate_over_that_with_D_for_every_moving_H": 1.0}, "reverse at 400 °C": {"log10_per_second": {"HSE06": 9.8, "HISS": 9.4, "r²SCAN": 9.8, "r²SCAN+rVV10": 9.8, "RPBE": 10.0}, "spread_in_decades": 1.4, "rate_over_that_with_D_for_every_moving_H": 1.0}}, "electrons_in_HSE06": {"gap of Ge, eV": 0.67, "start": {"iao_charges": {"Cl216": 0.02, "H217": 0.18, "Ge83": 0.08}, "hirshfeld_spins": {"Ge83": 0.46}, "localised orbitals over the valence edge of Ge": [{"eV": -0.53, "spin": "up", "filling": 1.0, "largest_shares": {"Ge83": 0.3, "Ge73": 0.06, "Ge80": 0.05}}, {"eV": 0.56, "spin": "down", "filling": 0.0, "largest_shares": {"Ge83": 0.27, "Ge80": 0.05, "Ge86": 0.05, "Ge73": 0.05}}]}, "top": {"iao_charges": {"Cl216": -0.23, "H217": -0.11, "Ge83": 0.23}, "hirshfeld_spins": {"Ge78": 0.3, "Ge75": 0.1, "Ge86": 0.05, "Ge84": 0.04}, "localised orbitals over the valence edge of Ge": [{"eV": 0.44, "spin": "down", "filling": 0.0, "largest_shares": {"Ge78": 0.24, "Ge75": 0.1, "Ge86": 0.05, "Ge84": 0.04}}]}, "end": {"iao_charges": {"Cl216": -0.23, "H217": -0.16, "Ge83": 0.23}, "hirshfeld_spins": {"Ge75": 0.41}, "localised orbitals over the valence edge of Ge": [{"eV": 0.49, "spin": "down", "filling": 0.0, "largest_shares": {"Ge75": 0.31, "Ge67": 0.05, "Ge76": 0.05, "Ge84": 0.05}}]}}, "ends_in_HSE06": {"start": [{"atom": "Cl216", "bonds_angstrom": {"H217": 1.309, "Hf122": 2.694}, "bond_angles_degrees": [102.8]}, {"atom": "H217", "bonds_angstrom": {"Cl216": 1.309}}, {"atom": "Ge83", "bonds_angstrom": {"Ge80": 2.441, "Ge73": 2.491, "Ge86": 2.532}, "bond_angles_degrees": [104.5, 106.5, 108.1]}], "end": [{"atom": "Cl216", "bonds_angstrom": {"Ge83": 2.163}}, {"atom": "H217", "bonds_angstrom": {"Ge81": 1.567, "Hf122": 2.303}, "bond_angles_degrees": [135.9]}, {"atom": "Ge83", "bonds_angstrom": {"Cl216": 2.163, "Ge73": 2.427, "Ge80": 2.431, "Ge86": 2.476}, "bond_angles_degrees": [89.0, 90.7, 112.8, 114.4, 115.5, 131.2]}]}, "near_atoms_in_HSE06_angstrom": {"start": {"H217": [-0.16, 0.42, -0.19], "Ge81": [0.99, -1.53, -0.96], "O89": [2.28, -0.39, -0.37], "O92": [0.34, -2.22, 0.48], "Cl216": [0.18, 1.19, 0.81], "Ge78": [-0.72, -0.18, -2.36], "O97": [-2.64, 1.59, 0.18], "Ge86": [-1.86, 1.82, -1.37], "Hf122": [-0.94, -0.04, 2.93], "O115": [1.19, -0.39, 3.01], "O169": [-2.58, -1.01, 1.82], "O151": [-0.73, -2.08, 2.95], "Ge83": [-0.07, 3.6, -1.15], "Ge82": [3.27, 0.98, -1.03], "O146": [-0.23, 1.92, 3.32], "Hf137": [3.11, -0.2, 2.14], "Ge75": [2.14, -3.0, -2.52], "Ge73": [1.91, 2.63, -2.32], "O211": [2.82, 1.81, 2.5], "Hf197": [1.5, 2.87, 3.62], "O93": [4.08, 1.27, 0.48], "O174": [0.92, 4.04, 2.0], "O120": [-2.21, 4.44, 0.92], "Hf214": [4.56, 2.83, 1.88], "Ge80": [-0.84, 5.52, -2.43], "Ge72": [-2.2, 4.22, -4.08], "O150": [-0.3, 4.46, 4.29], "O180": [4.9, 2.2, 4.25]}, "top, those over 0.1 Å from the start": {"H217": [0.0, 0.0, 0.0], "Ge81": [0.96, -1.11, -0.51], "O89": [2.52, -0.2, -0.07], "O92": [0.55, -2.46, 0.47], "Cl216": [0.71, 2.57, 0.34], "Ge78": [-0.84, -0.23, -2.58], "O97": [-2.32, 1.55, 0.29], "Ge86": [-1.91, 1.67, -1.4], "O115": [1.19, -0.15, 2.95], "Ge83": [-0.08, 3.33, -1.54], "Ge82": [3.34, 1.08, -1.11], "Hf137": [3.14, -0.29, 2.31], "Ge75": [1.95, -2.71, -2.36], "Ge73": [1.92, 2.48, -2.63], "O211": [3.11, 1.75, 2.2], "Hf197": [1.7, 2.56, 3.46], "O93": [4.52, 1.83, -0.12], "O174": [1.0, 4.18, 2.48], "Hf214": [4.73, 2.98, 1.6], "Ge72": [-2.23, 4.16, -4.0], "O150": [-0.55, 4.62, 4.48], "O180": [4.9, 2.14, 4.38]}, "end, those over 0.1 Å from the start": {"H217": [-0.24, 0.16, 0.73], "Ge81": [0.58, -0.76, -0.24], "O89": [2.26, -0.07, -0.07], "O92": [0.54, -2.36, 0.37], "Cl216": [0.7, 2.77, 0.32], "O97": [-2.35, 1.6, 0.27], "Ge86": [-1.91, 1.7, -1.41], "O115": [1.19, -0.18, 3.01], "O151": [-0.69, -2.01, 2.83], "Ge83": [-0.09, 3.37, -1.6], "Ge82": [3.25, 1.11, -1.1], "Hf137": [3.13, -0.27, 2.34], "Ge75": [1.97, -2.9, -2.47], "Ge73": [1.93, 2.53, -2.65], "O211": [3.06, 1.77, 2.22], "Hf197": [1.68, 2.61, 3.49], "O93": [4.44, 1.77, -0.07], "O174": [0.99, 4.23, 2.51], "Hf214": [4.71, 2.98, 1.61], "Ge72": [-2.24, 4.13, -4.03], "O150": [-0.57, 4.63, 4.47], "O180": [4.9, 2.15, 4.37]}}, "other_routes_in_r²SCAN": ["Its top lies 0.63 eV over the given one's, and in it Cl216–H217 doesn't change as named."], "run_times": ["r²SCAN relaxation in our DFT code (215 atoms): 202 s on 16 vCPUs (AMD EPYC).", "r²SCAN single point with a search for lower states in our DFT code, 6 runs (214 to 216 atoms): 186 to 465 s each on 32 vCPUs (AMD EPYC, Intel Xeon).", "sketches of the reaction's routes from a model of springs: 4 s on 2 vCPUs (Intel Xeon).", "searches for saddles and their ends with a learned potential, and not DFT (216 atoms): 49 s on one shared H100.", "r²SCAN single point in our DFT code, 3 runs (216 atoms): 220 to 522 s each on 16 vCPUs (AMD EPYC, Intel Xeon, Intel Xeon 6975P-C).", "r²SCAN relaxation of a reaction's end in our DFT code, 10 runs (214 to 216 atoms): 304 to 2,347 s each on 16 vCPUs (AMD EPYC, Intel Xeon).", "search of the reaction's routes with the learned potential PET-MAD (216 atoms): 856 s on 16 vCPUs (AMD EPYC).", "r²SCAN elastic band in our DFT code, 2 runs (216 atoms): 3,979 to 4,427 s each on 32 vCPUs (Intel Xeon).", "HSE06 relaxation in our DFT code (215 atoms): 27 s on one H200.", "HSE06 single point with a search for lower states in our DFT code, 2 runs (214 to 215 atoms): 53 to 64 s each on one H200.", "HSE06 relaxation of a reaction's end in our DFT code, 2 runs (216 atoms): 864 to 877 s each on 32 vCPUs (AMD EPYC).", "HSE06 elastic band in our DFT code (216 atoms): 476 s on one H100.", "HSE06 single point with a search for lower states in our DFT code, 4 runs (215 to 216 atoms): 63 to 69 s each on one H100.", "HSE06 relaxation of a reaction's end in our DFT code (214 atoms): 39 s on one H200.", "HSE06 relaxation of a reaction's end in our DFT code (215 atoms): 33 s on one H100.", "HISS single point with a search for lower states in our DFT code, 4 runs (215 to 216 atoms): 77 to 87 s each on one H100.", "HISS single point with a search for lower states in our DFT code, 2 runs (214 to 215 atoms): 69 to 97 s each on one H200.", "RPBE single point with a search for lower states in our DFT code, 6 runs (214 to 216 atoms): 162 to 263 s each on 32 vCPUs (AMD EPYC, Intel Xeon).", "r²SCAN+rVV10 single point with a search for lower states in our DFT code, 6 runs (214 to 216 atoms): 157 to 474 s each on 32 vCPUs (AMD EPYC, Intel Xeon).", "LC-ωPBE single point with a search for lower states in our DFT code, 4 runs (215 to 216 atoms): 129 to 141 s each on one H100.", "LC-ωPBE single point with a search for lower states in our DFT code, 2 runs (214 to 215 atoms): 118 to 123 s each on one H200.", "r²SCAN displacements of hydrogen in our DFT code, 3 runs (216 atoms): 663 to 825 s each on 16 vCPUs (AMD EPYC, Intel Xeon)."]}